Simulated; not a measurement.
{"formula": "Y2PtB10", "space_group": "Pbam", "property": "relaxed structure and formation energy", "method": {"name": "r²SCAN", "program": "dft", "known_error": "On alloys and other crystals with few anions or none in our tests, it missed measured formation enthalpies by 0.05 eV per atom and volumes by 1.5% on average. Its competing phases and elements may have used any of our builds. Put on one zero, their energies agreed within 0.13 meV per atom in nine of ten, but about one magnetic run in fifty ended in another state."}, "notes": ["A learned potential took the relaxation's first steps, and DFT finished it. No distortion of lower symmetry was looked for, except any that an order of spins or orbitals brings, so the crystal may be unstable against one.", "The values with spin–orbit coupling rest on a further run, with no atom moved. All the others leave it out.", "The hull is built from a list of measured and predicted phases of these elements, in the same method. Most of those were relaxed by a learned potential and then loosely by DFT, which in a few left the potential's cell as it was.", "In our tests the cohesive energies of 22 transition metals missed by 0.4 eV per atom on average, and a compound carries its elements' errors in proportion.", "The states at the Fermi level are averaged over about 0.1 eV.", "A label such as B1 counts that element's sites, in the structure's order.", "The formation energy is relative to hcp Y (ferromagnetic in r²SCAN, unlike the real metal; the moments lower that metal by about 40 meV per Y atom), fcc Pt and α-rhombohedral B.", "Our list of phases has no other structure of this formula, so none was compared."], "values": {"formation_energy_eV_per_atom": -0.573, "energy_above_hull_meV_per_atom": 0, "cohesive_energy_eV_per_atom": 6.41, "band_gap_eV": 0.0, "states_at_fermi_level_per_eV_per_atom": 0.14, "unenhanced_sommerfeld_coefficient_mJ_per_K2_per_mol_of_atoms": 0.32, "density_g_per_cm3": 5.95, "volume_Å3_per_atom": 10.32, "magnetic_order": "none", "formation_energy_with_spin_orbit_eV_per_atom": -0.572, "band_gap_with_spin_orbit_eV": 0.0, "states_at_fermi_level_with_spin_orbit_per_eV_per_atom": 0.13, "dimensions_of_bonding": 3, "is_polar": false, "nearest_neighbours_Å": {"B–B": 1.64, "Pt–B": 2.21, "Y–B": 2.79}, "neighbours": {"Y": "20 B at 2.79 to 3.14 Å and 2 Pt at 3.17 Å", "Pt": "8 B (2 at 2.21, 2 at 2.23 and 4 at 2.24 Å) and 4 Y at 3.17 Å", "B1": "4 B (1 at 1.65, 1 at 1.75 and 2 at 1.78 Å), 1 Pt at 2.21 Å and 4 Y (2 at 2.91 and 2 at 3.00 Å)", "B2": "4 B (1 at 1.66, 1 at 1.75 and 2 at 1.79 Å), 1 Pt at 2.23 Å and 4 Y (2 at 2.92 and 2 at 2.98 Å)", "B3": "5 B (1 at 1.65, 2 at 1.73 and 2 at 1.75 Å) and 4 Y (2 at 2.86 and 2 at 2.95 Å)", "B4": "4 B at 1.64 to 1.79 Å, 1 Pt at 2.24 Å and 4 Y at 2.79 to 3.14 Å"}, "shortest_distances_of_other_pairs_Å": {"Y–Y": 3.77}, "lowest_mixture_of_other_formulas": [{"formula": "YPtB4", "space_group": "I4/mmm", "share_of_atoms": 0.462, "formation_energy_eV_per_atom": -0.673, "structure_is_by_analogy": true}, {"formula": "YB4", "space_group": "P4/mbm", "share_of_atoms": 0.288, "formation_energy_eV_per_atom": -0.66, "structure_is_from": "the Materials Project"}, {"formula": "YB12", "space_group": "Fm-3m", "share_of_atoms": 0.25, "formation_energy_eV_per_atom": -0.265, "structure_is_from": "the Materials Project"}], "energy_above_that_mixture_meV_per_atom": -6}, "structure": {"cell": {"a": 5.68, "b": 11.341, "c": 4.165}, "sites": [["Y", "4g", 0.1874, 0.3596, 0], ["Pt", "2b", 0, 0, 0.5], ["B", "4h", 0.0533, 0.1935, 0.5], ["B", "4h", 0.1169, 0.5437, 0.5], ["B", "4h", 0.1392, 0.6977, 0.5], ["B", "8i", 0.2189, 0.1204, 0.1973]], "relaxed_in": "r²SCAN", "before_relaxation": {"source": "a guess, made by putting other elements into another crystal's structure, and relaxing or resizing it with learned potentials", "space_group": "Pbam", "cell": {"a": 5.677, "b": 11.327, "c": 4.175}, "sites": [["Y", "4g", 0.1962, 0.365, 0], ["Pt", "2b", 0, 0, 0.5], ["B", "4h", 0.0571, 0.1946, 0.5], ["B", "4h", 0.115, 0.5445, 0.5], ["B", "4h", 0.137, 0.6972, 0.5], ["B", "8i", 0.2208, 0.1208, 0.1973]]}}, "notes_on_the_results": {"notes": ["The relaxed crystal is itself among the listed phases, one built by analogy with a form of Y₂NiB₁₀.", "No moments survive from a start with parallel spins."]}, "run_times": {"relaxation_and_ground_state": ["The learned potential PET-MAD, first guess at the structure, which DFT may not use (26 atoms): 17 s on 4 vCPUs (AMD EPYC).", "r²SCAN single point (26 atoms, 32 k-points, spin-polarised): 16 s on 4 vCPUs (AMD EPYC).", "r²SCAN single point, 3 runs (26 atoms): from 7 s (150 k-points, light settings) to 12 s (150 k-points, spin-polarised, light settings) on 16 vCPUs (AMD EPYC), summing to 30 s.", "r²SCAN relaxation (26 atoms, 140 k-points, 6 steps): 12 s on 16 vCPUs (AMD EPYC).", "r²SCAN single point with band energies (26 atoms, 180 k-points, bands at 156 k-points): 11 s on 16 vCPUs (AMD EPYC).", "r²SCAN single point with density of states (26 atoms, 64 k-points, 512-point k-mesh for the density of states): 13 s on 16 vCPUs (AMD EPYC).", "r²SCAN+SOC single point with density of states (26 atoms, 64 k-points, 512-point k-mesh for the density of states): 32 s on 16 vCPUs (AMD EPYC).", "Together these used 28 vCPU-minutes."]}}